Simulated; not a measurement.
{"formula": "TiCo", "space_group": "Pm-3m", "property": "relaxed structure and ground state", "method": {"name": "rVV10", "program": "VASP 6.6.1", "in_general": "The crystal is relaxed with density functional theory in VASP, a plane-wave PAW code, using rVV10, a nonlocal van der Waals functional, with spin. DFT starts from a learned potential's guess (PET-MAD or PET-OMat) where that lies near the starting structure, and from the starting structure too where the guess goes far. A few collinear magnetic orders are tried wherever a moment survives, and the relaxation keeps the starting symmetry unless such an order lowers it. All this is at 0 K, for perfectly ordered crystals, without zero-point energy, spin–orbit coupling or a Hubbard U. VASP gives the energies, forces and stresses, and our own optimiser moves the atoms and the cell, with the stress corrected for the finite cutoff.", "caveats": ["This functional's exchange is a GGA's, which makes a magnetic insulator's gap far too narrow, or closes it. In our test rev-vdW-DF2 gave NiCl₂ 1.0 eV, where HSE06 gave 4.2."]}, "notes": ["This functional's exchange is a GGA's, which makes a magnetic insulator's gap far too narrow, or closes it. In our test rev-vdW-DF2 gave NiCl₂ 1.0 eV, where HSE06 gave 4.2."], "values": {"volume_Å3_per_atom": 13.42, "density_g_per_cm3": 6.61, "formation_energy_eV_per_atom": -0.421, "band_gap_eV": 0.0, "magnetic_order": "ferromagnetic", "net_spin_moment_μB_per_formula_unit": 0.87, "largest_atomic_spin_moment_μB": 0.98}, "structure": {"cell": {"a": 2.994}, "sites": [["Ti", "1a", 0, 0, 0], ["Co", "1b", 0.5, 0.5, 0.5]], "relaxed_in": "rVV10", "starting_structure": "a calculated one from the Materials Project", "before_relaxation": {"space_group": "Pm-3m", "cell": {"a": 2.986}, "sites": [["Ti", "1a", 0, 0, 0], ["Co", "1b", 0.5, 0.5, 0.5]]}}, "notes_on_the_results": {"notes": ["Relaxed TiCo: space group Pm-3m, 2 atoms in the primitive cell, 13.42 Å³ per atom, 6.61 g/cm³", "Neighbours: Ti has 8 Co at 2.59 Å and 6 Ti at 2.99 Å. Co has 8 Ti at 2.59 Å and 6 Co at 2.99 Å.", "Formation energy: −0.421 eV per atom, from hcp Ti (space group P6_3/mmc) and ferromagnetic hcp Co (space group P6_3/mmc).", "Magnetism: ferromagnetic, with a net moment of 0.87 μB per formula unit (μ₀M = 0.378 T). The moments within atomic spheres, whose radii are about 0.4 of each atom's shortest bond and so grow with it, are Co 0.98 μB.", "This is the lowest state found from seven collinear starts. On the structure relaxed from parallel spins, rougher runs with fewer k-points give the states these energies in meV per Co, by the share of Co–Co pairs that are opposed: parallel, 0; 1/6 at 2.99 Å, +20; 1/3 at 2.99 Å, +33; all at 2.99 Å (0.6 μB on Co), +36. With each relaxed and with the full k-points, the best other state lies 7.9 meV per Co higher. The best other state turns over less often than the simplest orders do, as with two layers up and two down, or unevenly, as with one spin in four. The lowest of those simplest orders lies at +31 meV per Co with the full k-points. The list leaves out further states, from +38 up.", "Band gap (rVV10): none, so it is a metal. The density of states at the Fermi level, averaged over about 0.1 eV, is 0.81 per eV per atom. Its spin polarisation is 64%, in favour of the majority spin."]}, "run_times": {"this_calculation": ["VASP, rVV10 single point, 10 runs: from 15 s (2 atoms, 256 k-points, spin-polarised, light settings) to 7.0 min (8 atoms, 1,728 k-points, spin-polarised) on 16 vCPUs, summing to 17 min.", "The learned potential PET-OMat, finite-difference Hessian to precondition DFT's relaxation, 9 runs: from 7 s (8 atoms) to 21 s (4 atoms) on 4 vCPUs (AMD EPYC), summing to 86 s.", "VASP, rVV10 relaxation, 11 runs: from 62 s (2 atoms, 13×13×13 k-mesh, 3 steps) to 31 min (4 atoms, 1,944 k-points, spin-polarised, 3 steps) on 16 vCPUs, summing to 1.9 h.", "VASP, rVV10 single point with band energies (2 atoms, 6,912 k-points, bands at 146 k-points, spin-polarised): 86 s on 16 vCPUs (Intel Xeon).", "Together these used 36 vCPU-hours."]}}